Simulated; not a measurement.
{"formula": "RhSi3P2", "space_group": "P1", "property": "Bader charges", "method": {"name": "r²SCAN, with Bader's analysis of the density", "program": "our DFT code", "known_error": "In our tests on over 100 crystals, our DFT code's and VASP's mean charges of an element differed by 0.01 e in the median, and by about 0.3 e at most, in perchlorates, where our DFT code's match a calculation with all the electrons."}, "notes": ["Sites are numbered by element in the order of the structure's list, and are given only where an element's atoms differ by 0.05 e or more.", "A Bader charge is not an oxidation state: in a salt it's usually smaller, and in an alloy it also counts how the atoms share the space.", "Our own script averages the atoms' charges, and gives any maximum of the density on a bond between two like atoms of a non-metal or metalloid to those atoms."], "values": {"mean_charges_e": {"Rh": -0.75, "Si": 1.2, "P": -1.42}, "charges_of_unlike_sites_e": {"Si1": 1.55, "Si2": 0.94, "Si3": 1.48, "Si4": 1.14, "Si5": 0.46, "Si6": 1.62, "P1": -1.47, "P2": -1.47, "P3": -1.37, "P4": -1.39}, "mean_basin_volumes_Å3": {"Rh": 18.6, "Si": 12.1, "P": 22.3}}, "structure": {"cell": {"a": 5.125, "b": 5.528, "c": 7.534, "alpha": 95.21, "beta": 93.19, "gamma": 109.65}, "sites": [["Rh", "1a", 0, 0, 0], ["Rh", "1a", 0.1243, 0.2476, 0.3936], ["Si", "1a", 0.1931, 0.7245, 0.8249], ["Si", "1a", 0.3357, 0.997, 0.2256], ["Si", "1a", 0.4802, 0.2779, 0.6365], ["Si", "1a", 0.6973, 0.6106, 0.083], ["Si", "1a", 0.778, 0.2464, 0.1697], ["Si", "1a", 0.8144, 0.8725, 0.4949], ["P", "1a", 0.3173, 0.3875, 0.8951], ["P", "1a", 0.4303, 0.6513, 0.3089], ["P", "1a", 0.6288, 0.9687, 0.7512], ["P", "1a", 0.9189, 0.523, 0.5692]], "relaxed_in": "r²SCAN", "starting_structure": "a calculated one from the Alexandria database"}, "ground_state": {"method": "r²SCAN", "program": "our DFT code", "energy_above_hull_meV_per_atom": 75, "magnetic_order": "none"}, "notes_on_the_results": {"notes": ["The remaining notes are on the crystal's structure and ground state.", "At its size, the gap in r²SCAN is typically 20 to 40% too narrow, by our tests, and can be under half the real one."]}, "run_times": {"this_property": ["Our DFT code, r²SCAN single point with Bader charges (12 atoms, 216 k-points): 19 s on 16 vCPUs (AMD EPYC)."]}}